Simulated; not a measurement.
{"formula": "Ta4Co5As5", "space_group": "I-4", "property": "band gap", "method": {"name": "HSE06, without phonons or spin–orbit coupling, but for the values that name the coupling", "program": "dft", "known_error": "In our tests on eight compounds of Cr, Fe, Co or Ni without moments, HSE06's gap was always wider than the measured one, by 0.5 to 2.3 eV, about as much as it lay above plain r²SCAN's."}, "notes": ["HSE06's band edges were sought on its k-mesh, at points where the ground state's bands lie at or near their edges, and where its own levels pointed to a narrower gap. So a place that symmetry doesn't fix is usually taken from those bands, and is only rough.", "The change that spin–orbit coupling makes to the gap is from HSE06 made self-consistent with it.", "Coordinates of k are in the reciprocal axes of the conventional cell."], "structure": {"cell": {"a": 8.854, "c": 5.656}, "sites": [["Ta", "8g", 0.0979, 0.2003, 0.2517], ["Co", "2a", 0, 0, 0], ["Co", "8g", 0.1061, 0.7095, 0.4876], ["As", "2c", 0, 0.5, 0.25], ["As", "8g", 0.0946, 0.2124, 0.7512]], "relaxed_in": "r²SCAN", "starting_structure": "a calculated one from the Open Quantum Materials Database"}, "values": {"band_gap_eV": 1.87, "gap_type": "indirect", "valence_top_at": "zone-boundary point k = (0.5, 0, 0.5)", "conduction_bottom_at": "near k = (0.67, 0, 0)", "least_direct_gap_eV": 1.95, "least_direct_gap_at": "near k = (0, 0, 0.61)", "band_gap_with_spin_orbit_eV": 1.84, "least_direct_gap_with_spin_orbit_eV": 1.94}, "ground_state": {"method": "r²SCAN", "program": "dft", "energy_above_hull_meV_per_atom": 0, "band_gap_eV": 1.36, "band_gap_with_spin_orbit_eV": 1.34, "magnetic_order": "none"}, "run_times": {"this_property": ["HSE06 single point with band energies, 2 runs (14 atoms): 42 s (3×3×3 k-mesh, bands at 3 k-points) and 91 s (81 k-points, bands at 9 k-points) on 16 vCPUs (AMD EPYC).", "HSE06+SOC single point with band energies (14 atoms, 3×3×3 k-mesh, bands at 3 k-points): 3.0 min on 32 vCPUs (AMD EPYC).", "Together these used 2.2 vCPU-hours."]}}